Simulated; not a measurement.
{"formula": "RuRhGaGe", "space_group": "F-43m", "property": "Bader charges", "method": {"name": "r²SCAN, with Bader's analysis of the density", "program": "our DFT code", "known_error": "In our tests on over 100 crystals, our DFT code's and VASP's mean charges of an element differed by 0.01 e in the median, and by about 0.3 e at most, in perchlorates, where our DFT code's match a calculation with all the electrons."}, "notes": ["A Bader charge is not an oxidation state: in a salt it's usually smaller, and in an alloy it also counts how the atoms share the space.", "Our own script averages the atoms' charges, and gives any maximum of the density on a bond between two like atoms of a non-metal or metalloid to those atoms.", "Electrons between the atoms, as in an electride, count as an atom's unless the density has a maximum there."], "structure": {"cell": {"a": 6.02}, "sites": [["Ru", "4a", 0, 0, 0], ["Rh", "4b", 0.5, 0.5, 0.5], ["Ga", "4c", 0.25, 0.25, 0.25], ["Ge", "4d", 0.75, 0.75, 0.75]], "relaxed_in": "r²SCAN", "starting_structure": "a calculated one from the Alexandria database"}, "values": {"mean_charges_e": {"Ru": -0.46, "Rh": -0.57, "Ga": 0.63, "Ge": 0.4}, "mean_basin_volumes_Å3": {"Ru": 15.8, "Rh": 15.7, "Ga": 10.7, "Ge": 12.3}}, "ground_state": {"method": "r²SCAN", "program": "our DFT code", "energy_above_hull_meV_per_atom": 82, "magnetic_order": "none"}, "run_times": {"this_property": ["Our DFT code, r²SCAN single point with Bader charges (4 atoms, 16×16×16 k-mesh): 23 s on 4 vCPUs (Intel Xeon)."]}}